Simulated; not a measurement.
{"formula": "BaYMn2S5", "space_group": "P4/mmm", "property": "magnetic ground state among collinear orders", "method": {"name": "r²SCAN", "program": "dft", "known_error": "On metals of V to Ni other than oxides and halides in our tests, it told rightly whether a magnet has a net moment or is an antiferromagnet in 82 of 96, made strong magnets' net moments 14% too large on average, and gave moments to 13 of 22 that have no magnetic order. Its competing phases and elements may have used any of our builds. Put on one zero, their energies agreed within 0.13 meV per atom in nine of ten, but about one magnetic run in fifty ended in another state."}, "notes": ["The moments are spins alone, and a site's is that within a sphere whose radius is about 0.4 of its atom's shortest bond.", "Plain r²SCAN's moments in the antiferromagnetic metals that we tested were about right where the measured ones are large, but 1 to 2 μB too high where those are about 2 μB or less. Plain r²SCAN also gives moments, small or large, to many metals that have no magnetic order.", "Without a U, r²SCAN can turn an insulating sulfide or selenide with moments into a metal, as r²SCAN did GaV₄S₈ in our tests, though most such metals had no gap in HSE06 either."], "caution": "Some of these results are doubtful; see the notes after them.", "structure": {"cell": {"a": 4.685, "c": 9.084}, "sites": [["Ba", "1a", 0, 0, 0], ["Y", "1b", 0, 0, 0.5], ["Mn", "2h", 0.5, 0.5, 0.2587], ["S", "1c", 0.5, 0.5, 0], ["S", "4i", 0, 0.5, 0.314]], "relaxed_in": "r²SCAN", "starting_structure": "a calculated one from the Open Quantum Materials Database"}, "values": {"magnetic_order": "antiferromagnetic", "kind_of_order_is_decided_in_this_method": true, "net_moment_μB_per_formula_unit": 0.0, "site_moments_μB": {"Mn": [3.83, -3.83]}, "list_of_orders": [{"order": "the ground state's order (spins opposed in all of the Mn–Mn pairs at 4.33 Å, none at 4.70 Å and all at 4.75 Å)", "energy_meV_per_magnetic_atom": -75}, {"order": "spins opposed in none of the Mn–Mn pairs at 4.33 Å, none at 4.70 Å and all at 4.75 Å", "energy_meV_per_magnetic_atom": -61}, {"order": "spins opposed in all of the Mn–Mn pairs at 4.33 Å, none at 4.70 Å and none at 4.75 Å", "energy_meV_per_magnetic_atom": -4.6}, {"order": "parallel spins", "energy_meV_per_magnetic_atom": 0}, {"order": "spins opposed in none of the Mn–Mn pairs at 4.33 Å, all at 4.70 Å and all at 4.75 Å", "energy_meV_per_magnetic_atom": 93}]}, "ground_state": {"method": "r²SCAN", "program": "dft", "energy_above_hull_meV_per_atom": 69}, "notes_on_the_results": {"notes": ["By their coarse meshes of k-points, the list's energies can be several meV off.", "Spins are opposed in all of the Mn–Mn pairs at 4.38 Å and in none at 4.68 Å. The spins form alternating (001) layers, 4.4 to 4.7 Å apart. The pairs that S bridges at over 140° are Mn–S–Mn at 4.68 Å (156°), all parallel; and Mn–S–Mn at 4.70 Å (180°), all opposed.", "This is the lowest state found from 12 collinear starts. The list's distances and energies, per Mn, are from rougher runs with fewer k-points, on the structure relaxed from parallel spins. With the two compared states relaxed and with the full k-points, this state lies 77 meV per Mn below parallel spins. The list leaves out further states, from +7.4 up."]}}